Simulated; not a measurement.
{"formula": "Li3Tm3ZrS8", "space_group": "R-3m", "property": "band gap", "method": {"name": "HSE06, without phonons or spin–orbit coupling", "program": "our DFT code", "known_error": "In our tests on six semiconductors with 4f electrons in the core, HSE06's gap was narrower than the measured one, mostly an edge of absorption, by 0.35 eV on average and by up to 0.6."}, "notes": ["HSE06's band edges were sought on its k-mesh, at points where the ground state's bands lie at or near their edges, and where its own levels pointed to a narrower gap. So a place that symmetry doesn't fix is usually taken from those bands, and is only rough.", "Real 4f levels can lie within the gap, and absorb light below it.", "Coordinates of k are in the reciprocal axes of the conventional cell.", "The remaining notes are on the crystal's structure and ground state.", "Tm is calculated as trivalent, with its 4f electrons held in the core, so their moment and levels are left out. Its PAW file is pslibrary's, regenerated with an added f projector that was set by agreement with VASP.", "Tm's empty 4f level may really lie below the conduction band, and narrow the gap."], "structure": {"cell": {"a": 7.653, "c": 18.418}, "sites": [["Li", "9d", 0.5, 0, 0.5], ["Tm", "9e", 0.5, 0, 0], ["Zr", "3a", 0, 0, 0], ["S", "6c", 0, 0, 0.251], ["S", "18h", 0.1602, 0.8398, 0.0798]], "relaxed_in": "r²SCAN", "starting_structure": "a calculated one from the Alexandria database"}, "values": {"band_gap_eV": 2.51, "gap_type": "indirect", "valence_top_at": "near k = (0.12, 0.09, 0.05)", "conduction_bottom_at": "Γ", "least_direct_gap_eV": 2.54, "least_direct_gap_at": "Γ"}, "ground_state": {"method": "r²SCAN", "program": "our DFT code", "energy_above_hull_meV_per_atom": 1, "band_gap_eV": 1.97, "magnetic_order_without_4f_moments": "none"}, "notes_on_the_results": {"notes": ["At their nearest, the two edges' k-points lie 0.18 Å⁻¹ apart."]}, "run_times": {"this_property": ["Our DFT code, HSE06 single point with band energies (15 atoms, 3×3×3 k-mesh, bands at 4 k-points): 2.4 min on 16 vCPUs (Intel Xeon)."]}}